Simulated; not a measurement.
{"formula": "Ti2MnIr2AgAl2", "space_group": "P-4m2", "property": "Bader charges", "method": {"name": "r²SCAN, with Bader's analysis of the density", "program": "our DFT code", "known_error": "In our tests on over 100 crystals, our DFT code's and VASP's mean charges of an element differed by 0.01 e in the median, and by about 0.3 e at most, in perchlorates, where our DFT code's match a calculation with all the electrons."}, "notes": ["Sites are numbered by element in the order of the structure's list, and are given only where an element's atoms differ by 0.05 e or more.", "A Bader charge is not an oxidation state: in a salt it's usually smaller, and in an alloy it also counts how the atoms share the space.", "Our own script averages the atoms' charges, and gives any maximum of the density on a bond between two like atoms of a non-metal or metalloid to those atoms.", "Electrons between the atoms, as in an electride, count as an atom's unless the density has a maximum there.", "The values leave out spin–orbit coupling."], "structure": {"cell": {"a": 4.276, "c": 6.211}, "sites": [["Ti", "2g", 0, 0.5, 0.2326], ["Mn", "1a", 0, 0, 0], ["Ir", "1b", 0.5, 0.5, 0], ["Ir", "1d", 0, 0, 0.5], ["Ag", "1c", 0.5, 0.5, 0.5], ["Al", "2g", 0, 0.5, 0.7595]], "relaxed_in": "r²SCAN", "starting_structure": "a calculated one from the Open Quantum Materials Database"}, "values": {"mean_charges_e": {"Ti": 1.47, "Mn": -0.47, "Ir": -2.74, "Ag": -0.75, "Al": 1.87}, "charges_of_unlike_sites_e": {"Ir1": -2.97, "Ir2": -2.5}, "mean_basin_volumes_Å3": {"Ti": 9.1, "Mn": 14.3, "Ir": 25.7, "Ag": 17.6, "Al": 6.0}}, "ground_state": {"method": "r²SCAN", "program": "our DFT code", "energy_above_hull_meV_per_atom": 63, "magnetic_order": "none"}, "run_times": {"this_property": ["Our DFT code, r²SCAN single point with Bader charges (8 atoms, 768 k-points): 32 s on 4 vCPUs (AMD EPYC)."]}}